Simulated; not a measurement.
{"material": "amorphous Ga₀.₆Al₀.₄O₁.₅ on InP", "family": "amorphous insulators on silicon, germanium and other cubic channels", "design": {"channel": "InP", "host": "Ga", "guest": "Al", "share": 0.4, "nitrogen": 0}, "what": "one cell of amorphous Ga₀.₆Al₀.₄O₁.₅", "formula": "Al20Ga30O75", "method": "Quenched from the melt with the learned potential PET-MAD, which also gave the vibrations, and relaxed with its cell in r²SCAN (our DFT code). The gap with vibrations is from one snapshot, so its difference from the gap at rest is noisy. A gap is at Γ. It passes over one filled level for every 20 anions, and up to as many empty ones that are spread over fewer than ten atoms. The optical permittivity is from r²SCAN in VASP.", "check_against_measurements": {"summary": "This method failed its check, against internal photoemission from one group on 12 channels and photoemission from seven groups on silicon. Between channels, a change in the insulator's conduction edge over the channel's valence edge was 0.68 eV off (root mean square), where 0.5 was allowed and predicting no change gives 0.70. A change of insulator was 0.69 eV off for electrons, against 0.64, and 0.87 for holes, against 0.92. Without silica, both were about twice as far off as predicting no change. Against internal photoemission, the conduction edges of insulators other than silica lay 0.5 eV too low on silicon, on average, and 0.5 eV too high on germanium. Barriers for holes were 0.7 eV too high on average, and Al₂O₃'s and HfO₂'s on silicon 0.9 to 2.3 eV too high. Nine of the alloy channels weren't compared, SiGe among them. The channel's gap, which the barrier for electrons subtracts, is unchecked, as are the density, the permittivity and the bonds.", "properties": {}}, "caveats": ["By our own rule, a cell is partly crystallised if its cations' strongest Bragg peak is over half a perfect crystal's. Glassy ones have 0.15 to 0.4 of it, and some lie between.", "The hybrid's gaps of these glasses can miss those of real films by about 2 eV either way. Silica's is 9.9 eV against a measured 8.9 (Afanas'ev and Stesmans, 2000)."], "quench_ps": 14.1, "partly_crystallised": false, "density_g_cm3": 4.429, "optical_permittivity_zz": 3.179, "gap_ev": {"r2scan": 3.079, "hse06": 4.206, "dielectric_dependent_pbe0": 5.599, "dielectric_dependent_pbe0_with_vibrations": 5.281}, "cations": {"Al": {"anions_around": 4.6, "median_bond_angstrom": 1.83}, "Ga": {"anions_around": 4.6, "median_bond_angstrom": 1.888}}, "largest_force_left_ev_angstrom": 0.03, "structure_from_learned_potential": {"lattice_angstrom": [[11.338, 0.0, 0.0], [0.0, 11.338, 0.0], [0.0, 0.0, 11.338]], "sites_fractional": [["Al", 0.5254, 0.0227, 0.5603], ["O", 0.9913, 0.7122, 0.0841], ["O", 0.8706, 0.2029, 0.9892], ["O", 0.7757, 0.8294, 0.0666], ["Ga", 0.5852, 0.1295, 0.7872], ["Al", 0.1355, 0.8103, 0.8193], ["O", 0.7382, 0.1423, 0.8402], ["Ga", 0.8904, 0.8092, 0.9401], ["Ga", 0.4568, 0.3577, 0.7676], ["Ga", 0.9994, 0.5679, 0.9784], ["Ga", 0.4135, 0.1613, 0.2136], ["O", 0.0424, 0.1356, 0.3504], ["O", 0.8527, 0.2474, 0.6447], ["O", 0.1747, 0.3959, 0.2546], ["O", 0.999, 0.2275, 0.8077], ["Al", 0.7564, 0.5821, 0.817], ["Ga", 0.1428, 0.7839, 0.0997], ["O", 0.2354, 0.2989, 0.9843], ["Al", 0.8722, 0.7926, 0.4605], ["Ga", 0.9071, 0.3499, 0.9039], ["O", 0.3752, 0.0169, 0.626], ["Ga", 0.658, 0.5936, 0.3034], ["O", 0.9875, 0.691, 0.5064], ["O", 0.8806, 0.4594, 0.0252], ["O", 0.7632, 0.7938, 0.5748], ["O", 0.5685, 0.2034, 0.2399], ["O", 0.8724, 0.8231, 0.3035], ["Ga", 0.2249, 0.0466, 0.0102], ["O", 0.2197, 0.6717, 0.1975], ["O", 0.5443, 0.7035, 0.279], ["Ga", 0.5145, 0.8706, 0.3108], ["O", 0.3584, 0.8011, 0.2966], ["O", 0.0169, 0.4492, 0.5853], ["Ga", 0.0239, 0.2873, 0.6449], ["O", 0.8457, 0.59, 0.6806], ["O", 0.979, 0.2839, 0.1737], ["O", 0.554, 0.1984, 0.9506], ["O", 0.4682, 0.657, 0.5462], ["O", 0.7068, 0.4393, 0.5504], ["Al", 0.0218, 0.9949, 0.6009], ["Ga", 0.4717, 0.6122, 0.6972], ["O", 0.5627, 0.1413, 0.4775], ["O", 0.571, 0.5022, 0.1167], ["Ga", 0.9926, 0.9694, 0.3123], ["Al", 0.5724, 0.354, 0.1821], ["Ga", 0.3526, 0.7584, 0.9452], ["Ga", 0.3266, 0.9152, 0.5041], ["Al", 0.405, 0.277, 0.9839], ["Al", 0.3383, 0.6352, 0.4699], ["Ga", 0.5132, 0.0254, 0.0027], ["O", 0.441, 0.6505, 0.8508], ["O", 0.2145, 0.0734, 0.8474], ["O", 0.6337, 0.0097, 0.6686], ["O", 0.4778, 0.0173, 0.8393], ["O", 0.3746, 0.1152, 0.0481], ["O", 0.4661, 0.4187, 0.9184], ["Al", 0.7552, 0.9546, 0.1607], ["O", 0.2627, 0.9047, 0.0816], ["O", 0.777, 0.2161, 0.3693], ["Ga", 0.1282, 0.7297, 0.5819], ["Al", 0.7077, 0.1932, 0.998], ["O", 0.509, 0.8567, 0.0043], ["O", 0.4207, 0.3226, 0.1396], ["O", 0.8905, 0.0341, 0.1868], ["O", 0.8846, 0.6534, 0.8904], ["Al", 0.5003, 0.5584, 0.9817], ["Al", 0.738, 0.3652, 0.4166], ["O", 0.4084, 0.6541, 0.068], ["Al", 0.9595, 0.1469, 0.1006], ["Ga", 0.2016, 0.2411, 0.8341], ["O", 0.1141, 0.8935, 0.2375], ["O", 0.7476, 0.8389, 0.841], ["O", 0.2391, 0.005, 0.4025], ["O", 0.2931, 0.8565, 0.8178], ["Ga", 0.9566, 0.5355, 0.4497], ["O", 0.2179, 0.5673, 0.5433], ["Ga", 0.1897, 0.1639, 0.4309], ["O", 0.489, 0.9026, 0.4698], ["Ga", 0.7273, 0.3474, 0.681], ["Al", 0.8711, 0.141, 0.7644], ["O", 0.6619, 0.9586, 0.2889], ["Ga", 0.6475, 0.1162, 0.3477], ["Ga", 0.9, 0.6906, 0.2168], ["O", 0.357, 0.5376, 0.3391], ["O", 0.0199, 0.4617, 0.8464], ["Ga", 0.9975, 0.5531, 0.7163], ["O", 0.7748, 0.6266, 0.4289], ["Al", 0.2728, 0.9269, 0.2537], ["Al", 0.2461, 0.4284, 0.6049], ["O", 0.7713, 0.6011, 0.1875], ["Al", 0.7275, 0.6133, 0.5804], ["O", 0.3889, 0.4627, 0.6697], ["Al", 0.3824, 0.6623, 0.2229], ["O", 0.6355, 0.6019, 0.7092], ["O", 0.1082, 0.4859, 0.0648], ["O", 0.3039, 0.2201, 0.3155], ["O", 0.8934, 0.0044, 0.6951], ["Ga", 0.7316, 0.4887, 0.0724], ["O", 0.9566, 0.9333, 0.4717], ["O", 0.0003, 0.5877, 0.2995], ["Ga", 0.6477, 0.7865, 0.9641], ["O", 0.1096, 0.1298, 0.0805], ["O", 0.115, 0.8852, 0.6598], ["O", 0.1738, 0.3355, 0.7062], ["O", 0.6347, 0.4281, 0.3185], ["Ga", 0.9345, 0.2547, 0.3255], ["O", 0.022, 0.8858, 0.9006], ["O", 0.103, 0.6747, 0.7338], ["O", 0.673, 0.0483, 0.063], ["Al", 0.3374, 0.9997, 0.7769], ["O", 0.3689, 0.2352, 0.8199], ["O", 0.6977, 0.3229, 0.0895], ["Al", 0.2994, 0.3788, 0.3408], ["O", 0.8914, 0.3959, 0.3946], ["O", 0.5821, 0.2742, 0.7051], ["O", 0.0859, 0.1415, 0.5777], ["O", 0.6572, 0.6176, 0.9456], ["Ga", 0.7553, 0.9047, 0.6923], ["O", 0.2598, 0.772, 0.4996], ["Ga", 0.1326, 0.324, 0.1091], ["Ga", 0.1283, 0.5451, 0.213], ["O", 0.7687, 0.4164, 0.8242], ["O", 0.1851, 0.7217, 0.9511], ["O", 0.4183, 0.9996, 0.2422], ["O", 0.2453, 0.3322, 0.4826]]}, "structure_after_r2scan": {"lattice_angstrom": [[11.13, -0.067, -0.029], [-0.067, 10.975, -0.069], [-0.029, -0.069, 11.762]], "sites_fractional": [["Al", 0.5304, 0.039, 0.5634], ["O", 0.9877, 0.7168, 0.0864], ["O", 0.8754, 0.2047, 0.9908], ["O", 0.7724, 0.8297, 0.0619], ["Ga", 0.5781, 0.1386, 0.7929], ["Al", 0.1294, 0.8094, 0.8214], ["O", 0.7354, 0.1465, 0.8449], ["Ga", 0.8897, 0.8121, 0.9429], ["Ga", 0.4376, 0.3643, 0.7653], ["Ga", 0.0235, 0.5776, 0.9673], ["Ga", 0.4091, 0.1501, 0.21], ["O", 0.0483, 0.1321, 0.3463], ["O", 0.8504, 0.2511, 0.6496], ["O", 0.1812, 0.3862, 0.2498], ["O", 0.9991, 0.2245, 0.8087], ["Al", 0.7564, 0.5848, 0.813], ["Ga", 0.1431, 0.7805, 0.0911], ["O", 0.2364, 0.2939, 0.9804], ["Al", 0.8589, 0.785, 0.4566], ["Ga", 0.9089, 0.3546, 0.9037], ["O", 0.3805, 0.0283, 0.6365], ["Ga", 0.6563, 0.6009, 0.3006], ["O", 0.9855, 0.6912, 0.5033], ["O", 0.8855, 0.4722, 0.0157], ["O", 0.7609, 0.793, 0.5806], ["O", 0.566, 0.1981, 0.2397], ["O", 0.8753, 0.8202, 0.3045], ["Ga", 0.2191, 0.0392, 0.008], ["O", 0.2267, 0.6741, 0.1853], ["O", 0.5416, 0.7142, 0.264], ["Ga", 0.5155, 0.8729, 0.3224], ["O", 0.3433, 0.7706, 0.3395], ["O", 0.0454, 0.4487, 0.5992], ["Ga", 0.0242, 0.2824, 0.6508], ["O", 0.8429, 0.5855, 0.6773], ["O", 0.977, 0.2872, 0.1771], ["O", 0.5529, 0.2007, 0.9534], ["O", 0.4667, 0.6467, 0.5401], ["O", 0.7067, 0.4425, 0.5453], ["Al", 0.0074, 0.0002, 0.5961], ["Ga", 0.4637, 0.6197, 0.6925], ["O", 0.5754, 0.1536, 0.4783], ["O", 0.5715, 0.5047, 0.1129], ["Ga", 0.9884, 0.9647, 0.3125], ["Al", 0.5735, 0.3538, 0.1817], ["Ga", 0.3542, 0.7651, 0.9447], ["Ga", 0.3311, 0.9137, 0.53], ["Al", 0.4049, 0.2773, 0.9836], ["Al", 0.3372, 0.6462, 0.4519], ["Ga", 0.5145, 0.0261, 0.9991], ["O", 0.4436, 0.6577, 0.8476], ["O", 0.2092, 0.0683, 0.8527], ["O", 0.6318, 0.0188, 0.6727], ["O", 0.4804, 0.0107, 0.8425], ["O", 0.3734, 0.1047, 0.053], ["O", 0.4582, 0.42, 0.9143], ["Al", 0.7499, 0.9536, 0.1594], ["O", 0.2631, 0.8849, 0.0463], ["O", 0.7864, 0.2272, 0.3665], ["Ga", 0.1121, 0.7542, 0.5866], ["Al", 0.7105, 0.195, 0.998], ["O", 0.5074, 0.8555, 0.0042], ["O", 0.4207, 0.3177, 0.1353], ["O", 0.8892, 0.0313, 0.1876], ["O", 0.8941, 0.6576, 0.8784], ["Al", 0.5011, 0.5592, 0.9784], ["Al", 0.7535, 0.3812, 0.4143], ["O", 0.4055, 0.6528, 0.0622], ["Al", 0.956, 0.1476, 0.1047], ["Ga", 0.1965, 0.2382, 0.8347], ["O", 0.1205, 0.8959, 0.2361], ["O", 0.744, 0.8405, 0.8407], ["O", 0.2339, 0.9922, 0.4277], ["O", 0.2877, 0.8517, 0.8153], ["Ga", 0.0279, 0.5338, 0.4509], ["O", 0.2027, 0.5543, 0.4908], ["Ga", 0.1892, 0.1607, 0.4354], ["O", 0.4911, 0.9122, 0.4755], ["Ga", 0.7223, 0.355, 0.6768], ["Al", 0.8651, 0.1433, 0.7652], ["O", 0.6618, 0.9615, 0.2885], ["Ga", 0.6531, 0.1252, 0.349], ["Ga", 0.9111, 0.6851, 0.2203], ["O", 0.3679, 0.5291, 0.3273], ["O", 0.0298, 0.4604, 0.8434], ["Ga", 0.9943, 0.5552, 0.7216], ["O", 0.7519, 0.6452, 0.4278], ["Al", 0.2645, 0.9069, 0.2979], ["Al", 0.2241, 0.4293, 0.5962], ["O", 0.7757, 0.5993, 0.1925], ["Al", 0.7214, 0.6153, 0.5785], ["O", 0.364, 0.4734, 0.6729], ["Al", 0.3871, 0.6544, 0.2164], ["O", 0.6309, 0.6012, 0.7075], ["O", 0.1108, 0.4784, 0.0644], ["O", 0.3131, 0.2093, 0.3218], ["O", 0.8856, 0.0059, 0.6935], ["Ga", 0.7369, 0.4925, 0.0723], ["O", 0.9492, 0.932, 0.4701], ["O", 0.0207, 0.5916, 0.2998], ["Ga", 0.6455, 0.7868, 0.9588], ["O", 0.1102, 0.1288, 0.0853], ["O", 0.1049, 0.901, 0.665], ["O", 0.1844, 0.3166, 0.7005], ["O", 0.6422, 0.4305, 0.3148], ["Ga", 0.9471, 0.262, 0.3265], ["O", 0.0225, 0.8947, 0.904], ["O", 0.1052, 0.6779, 0.7243], ["O", 0.6726, 0.0497, 0.0641], ["Al", 0.3364, 0.0028, 0.7817], ["O", 0.3702, 0.226, 0.8211], ["O", 0.7018, 0.3228, 0.093], ["Al", 0.3024, 0.3732, 0.3424], ["O", 0.9172, 0.406, 0.4078], ["O", 0.5727, 0.2835, 0.7077], ["O", 0.0745, 0.1439, 0.5688], ["O", 0.6602, 0.6151, 0.9421], ["Ga", 0.7478, 0.9037, 0.696], ["O", 0.2674, 0.7655, 0.5444], ["Ga", 0.1372, 0.3147, 0.1067], ["Ga", 0.1378, 0.5392, 0.2055], ["O", 0.7699, 0.4163, 0.8206], ["O", 0.1582, 0.6989, 0.9412], ["O", 0.4015, 0.9763, 0.2498], ["O", 0.2388, 0.3251, 0.4782]]}, "run_times": ["r²SCAN and HSE06 on the channel's crystal in our DFT code (8 atoms): 28 s on 16 vCPUs (AMD EPYC).", "melt, quench and vibrations of the glass with PET-MAD, 6 runs (125 atoms): 1,431 to 3,516 s each on 4 vCPUs (AMD EPYC, Intel Xeon).", "r²SCAN relaxation of the glass in our DFT code, 6 runs (125 atoms): 185 to 654 s each on 16 vCPUs (AMD EPYC, Intel Xeon).", "levels of the glass in our DFT code, once with HSE06 and twice with dielectric-dependent PBE0, 6 runs (125 atoms): 289 to 630 s each on 16 vCPUs (AMD EPYC, Intel Xeon).", "melt and quench of the insulator on the channel with PET-MAD, 10 runs (270 atoms): 1,260 to 2,231 s each on 16 vCPUs (AMD EPYC).", "r²SCAN relaxation of the stack in our DFT code, 10 runs (270 atoms): 179 to 487 s each on 16 vCPUs (AMD EPYC, Intel Xeon)."]}